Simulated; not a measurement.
{"formula": "CdS", "space_group": "F-43m", "property": "sound speeds, the Debye temperature, and rough estimates of the thermal conductivity", "method": {"name": "Christoffel's equation for sound, starting from the crystal as relaxed in optB86b-vdW", "program": "VASP 6.6.1", "run_in": "optB86b-vdW", "by_quantity": ["Debye temperature, longitudinal speed of sound, transverse speed of sound: optB86b-vdW, from the elastic constants"], "in_general": "The elastic constants, from strained cells in the ground state's own method, give the speeds and the Debye temperature. Cahill's model gives the conductivity of a glass, and Slack's formula a rough one for the crystal, with no scattering calculated and the anharmonicity guessed from Poisson's ratio. In our test on 51 measured crystals, with r²SCAN's elastic constants, Slack's was typically off by a factor of 2.6, either way. The ground state's own program gives the stresses. Our own scripts fit the elastic constants to them, and apply the published formulas."}, "values": {"longitudinal_sound_speed_of_a_polycrystal_in_km/s": 4.1, "shear_sound_speed_of_a_polycrystal_in_km/s": 1.81, "Debye_mean_of_the_sound_speeds_in_km/s": 2.02, "highest_sound_speed_in_any_direction_in_km/s": 4.36, "lowest_sound_speed_in_any_direction_in_km/s": 1.33, "acoustic_impedance_of_a_polycrystal_in_MRayl": 19.5, "Debye_temperature_from_the_elastic_constants_in_K": 205, "least_lattice_thermal_conductivity_at_300_K_by_Cahill's_model_in_W/(m_K)": 0.48, "lattice_thermal_conductivity_at_300_K_by_Slack's_formula_in_W/(m_K)": 2.0}, "structure": {"cell": {"a": 5.866}, "sites": [["Cd", "4a", 0, 0, 0], ["S", "4c", 0.25, 0.25, 0.25]], "relaxed_in": "optB86b-vdW", "starting_structure": "a measured one from the Crystallography Open Database"}, "notes_on_the_results": {"notes": ["Sound, from the elastic constants by VASP's optB86b-vdW: in a polycrystal 4.10 km/s lengthwise and 1.81 in shear, from a bulk modulus of 59.0 GPa, a shear modulus of 15.6 GPa and a density of 4.75 g/cm³. Its acoustic impedance is 19.5 MRayl.", "The three waves' speeds in km/s are 3.84, 2.23 and 2.23 along a. Over all directions they range from 1.33 to 4.36.", "Debye temperature: 205 K, from a mean speed of 2.02 km/s, which is over the single crystal's directions and weights the slowest waves most.", "Cahill's model gives 0.48 W/(m K) at 300 K for the conductivity that its lattice would have as a glass, which is roughly the least that it could have.", "Slack's formula gives 2 W/(m K) at 300 K, for 2 atoms in the primitive cell and a Grüneisen parameter of 2.39, which is only guessed from Poisson's ratio, 0.38. No scattering of phonons was calculated."]}, "run_times": {"this_calculation": ["The learned potential PET-OMat, finite-difference Hessian to precondition DFT's relaxation, 2 runs (2 atoms): 8 to 9 s each on 4 vCPUs (AMD EPYC).", "VASP, optB86b-vdW relaxation in a fixed cell for the elastic constants, 2 runs (2 atoms, 7×7×7 k-mesh, 3 steps): 36 s to 1.8 min each on 16 vCPUs (AMD EPYC).", "Together these used 40 vCPU-minutes."]}}